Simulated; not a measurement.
{"formula": "BaHoFe4O7", "space_group": "P1", "property": "Bader charges", "method": {"name": "r²SCAN+U (U = 2.5 eV on Fe), with Bader's analysis of the density", "program": "our DFT code", "known_error": "In our tests on ten compounds of lanthanides with 4f in the core, our DFT code's charge on the lanthanide was 0.03 to 0.08 e higher than VASP's, and no other element's differed by more."}, "notes": ["Sites are numbered by element in the order of the structure's list, and are given only where an element's atoms differ by 0.05 e or more.", "A Bader charge is not an oxidation state: in a salt it's usually smaller, and in an alloy it also counts how the atoms share the space.", "Our own script averages the atoms' charges, and gives any maximum of the density on a bond between two like atoms of a non-metal or metalloid to those atoms.", "The remaining notes are on the crystal's structure and ground state.", "Ho is calculated as trivalent, with its 4f electrons held in the core, so their moment and levels are left out. Its PAW file is pslibrary's, regenerated with an added f projector that was set by agreement with VASP.", "In our tests on oxides, the gap in r²SCAN with a U missed measured ones by 0.5 eV on average, and was about as often too wide as too narrow.", "r²SCAN+U can choose the wrong magnetic order, or give one to a crystal that really has none.", "With a U, an order of the d orbitals can distort a crystal far more than it really does."], "caution": "The crystal's structure or ground state is in some doubt; see the notes after the results.", "values": {"mean_charges_e": {"Ba": 1.58, "Ho": 2.21, "Fe": 1.45, "O": -1.37}, "charges_of_unlike_sites_e": {"Fe1": 1.35, "Fe2": 1.36, "Fe3": 1.37, "Fe4": 1.73, "O1": -1.38, "O2": -1.4, "O3": -1.34, "O4": -1.38, "O5": -1.36, "O6": -1.36, "O7": -1.37}, "mean_basin_volumes_Å3": {"Ba": 24.2, "Ho": 13.1, "Fe": 10.7, "O": 14.2}}, "structure": {"cell": {"a": 6.155, "b": 6.308, "c": 6.315, "alpha": 118.41, "beta": 118.27, "gamma": 91.66}, "sites": [["Ba", "1a", 0, 0, 0], ["Ho", "1a", 0.7381, 0.2415, 0.5003], ["Fe", "1a", 0.3498, 0.6381, 0.7592], ["Fe", "1a", 0.3797, 0.6104, 0.3001], ["Fe", "1a", 0.3857, 0.1307, 0.7508], ["Fe", "1a", 0.8723, 0.6403, 0.2528], ["O", "1a", 0.4196, 0.4151, 0.4699], ["O", "1a", 0.4662, 0.011, 0.0197], ["O", "1a", 0.4977, 0.5099, 0.0188], ["O", "1a", 0.5569, 0.9714, 0.5512], ["O", "1a", 0.959, 0.5595, 0.5286], ["O", "1a", 0.982, 0.4746, 0.9975], ["O", "1a", 0.9972, 0.999, 0.4343]], "relaxed_in": "r²SCAN+U (U = 2.5 eV on Fe)", "starting_structure": "a calculated one from the Materials Project"}, "ground_state": {"method": "r²SCAN+U", "program": "our DFT code", "energy_above_hull_meV_per_atom": 47, "magnetic_order_without_4f_moments": "ferrimagnetic", "kind_of_order_is_decided_in_this_method": false}, "notes_on_the_results": {"notes": ["The remaining notes are on the crystal's structure and ground state.", "The crystal's relaxation began in space group I-4 with 13 atoms in the primitive cell, and didn't keep that symmetry.", "Another structure of this formula, one from the Materials Project in space group P2_1, lies 6 meV per atom below the crystal.", "The lowest calculated mixture of competing phases rests on the fitted energy of Fe, with which that metal's compounds are usually off by 0.1 eV for each of its atoms, and seldom by over 0.3. Alloys and other metal-rich compounds of Fe are left out in r²SCAN+U, and one of them might lower the mixture.", "The magnetic order is undecided, since the lowest states are too close to rank with confidence."]}, "run_times": {"this_property": ["Our DFT code, r²SCAN+U single point with Bader charges (26 atoms, 108 k-points, spin-polarised): 3.9 min on 16 vCPUs (AMD EPYC)."]}}